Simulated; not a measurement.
{"formula": "HgThCl6", "space_group": "R-3", "property": "relaxed structure and formation energy", "method": {"name": "r²SCAN+rVV10", "program": "our DFT code"}, "notes": ["A learned potential took the relaxation's first steps, and DFT finished it. No distortion of lower symmetry was looked for, except any that an order of spins or orbitals brings, so the crystal may be unstable against one.", "The values with spin–orbit coupling rest on a further run, with no atom moved. All the others leave it out. In our tests on ThN and ThTe, the coupling raised the formation energy by 0.01 eV per atom in our DFT code, but by 0.06 and 0.03 in VASP.", "The hull is built from a list of measured and predicted phases of these elements, in the same method. Most of those were relaxed by a learned potential and then loosely by DFT, which in a few left the potential's cell as it was.", "In our tests the cohesive energies of Th to Cm missed by up to 1 eV per atom.", "The formation energy is relative to solid Hg, fcc Th and Cl₂ molecules.", "Our list of phases has no other structure of this formula, so none was compared.", "Thorium has no stable isotope, so this crystal is radioactive.", "The gap of a halide in r²SCAN+rVV10 is typically 25 to 35% too narrow, by our tests."], "values": {"formation_energy_eV_per_atom": -1.853, "energy_above_hull_meV_per_atom": 82, "cohesive_energy_eV_per_atom": 3.72, "band_gap_eV": 3.17, "gap_is_direct": true, "least_direct_gap_eV": 3.17, "density_g_per_cm3": 4.78, "volume_Å3_per_atom": 28.02, "magnetic_order": "none", "formation_energy_with_spin_orbit_eV_per_atom": -1.847, "band_gap_with_spin_orbit_eV": 3.14, "least_direct_gap_with_spin_orbit_eV": 3.14, "dimensions_of_bonding": 3, "is_polar": false, "nearest_neighbours_Å": {"Hg–Cl": 2.67, "Th–Cl": 2.69}, "neighbours": {"Hg": "6 Cl at 2.67 Å [HgCl₆ octahedron]", "Th": "6 Cl at 2.69 Å [ThCl₆ octahedron]", "Cl": "1 Hg at 2.67 Å and 1 Th at 2.69 Å"}, "lowest_mixture_of_other_formulas": [{"formula": "ThCl4", "space_group": "I4_1/a", "share_of_atoms": 0.625, "formation_energy_eV_per_atom": -2.589, "structure_is_from": "the Materials Project"}, {"formula": "HgCl2", "space_group": "Pnma", "share_of_atoms": 0.375, "formation_energy_eV_per_atom": -0.845, "structure_is_from": "the Materials Project"}], "energy_above_that_mixture_meV_per_atom": 82}, "structure": {"cell": {"a": 6.492, "c": 18.425}, "sites": [["Hg", "3a", 0, 0, 0], ["Th", "3b", 0, 0, 0.5], ["Cl", "18f", -0.0013, 0.3228, 0.2508]], "relaxed_in": "r²SCAN+rVV10", "before_relaxation": {"source": "a calculated one from the Alexandria database", "space_group": "R-3", "cell": {"a": 6.762, "c": 18.705}, "sites": [["Hg", "3a", 0, 0, 0], ["Th", "3b", 0, 0, 0.5], ["Cl", "18f", 0.0017, 0.3457, 0.2499]]}}, "notes_on_the_results": {"notes": ["Through its 6 Cl, Hg shares corners with 6 Th. Through its 6 Cl, Th shares corners with 6 Hg.", "No moments survive from a start with parallel spins.", "The band gap is direct, at the zone-boundary point k = (0, 0.5, 1). Here k is in the reciprocal axes of the conventional cell."], "on_the_method": {"known_error": "On compounds with a large volume per atom in our tests, it missed measured formation enthalpies by 0.06 eV per atom and volumes by 1.7% on average. Its competing phases and elements may have used any of our builds. Put on one zero, their energies agreed within 0.13 meV per atom in nine of ten, but about one magnetic run in fifty ended in another state."}}, "run_times": {"relaxation_and_ground_state": ["The learned potential PET-MAD, first guess at the structure, which DFT may not use (8 atoms): 19 s on 4 vCPUs (AMD EPYC).", "Our DFT code, r²SCAN+rVV10 single point, 3 runs (8 atoms): from 5 s (3×3×3 k-mesh) to 11 s (200 k-points) on 4 vCPUs (Intel Xeon), summing to 25 s.", "Our DFT code, r²SCAN+rVV10 relaxation (8 atoms, 50 k-points, 6 steps): 13 s on 4 vCPUs (Intel Xeon).", "Our DFT code, r²SCAN+rVV10 single point with band energies, 2 runs (8 atoms, 50 k-points): 8 s (bands at 39 k-points) and 12 s (bands at 63 k-points) on 4 vCPUs (Intel Xeon).", "Our DFT code, r²SCAN+rVV10+SOC single point with band energies (8 atoms, 3×3×3 k-mesh, bands at 10 k-points): 5 s on 16 vCPUs (Intel Xeon).", "Together these used 6.5 vCPU-minutes."]}}